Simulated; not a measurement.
{"material": "amorphous Hf₇₇Si₂₃ oxynitride with 29% N", "nominal_atomic_percent": {"Hf": 28.03, "N": 18.44, "O": 45.15, "Si": 8.37}, "how_its_cells_were_made": "The learned potential PET-MAD-S 1.6 cooled 6 melts of about 98 atoms (starting temperature 4400 to 4500 K) at 97 to 99 K/ps, with its pressure corrected to DFT's, to 45% of their starting temperature, and then to 300 K in a few ps. VASP, in r²SCAN+rVV10 without spin, then relaxed each glass's atoms and volume at 0 K. Springs kept the hot anions from pairing. So fast a quench leaves more disorder than a real glass has, and the composition may really crystallise or unmix.", "cell": "Number 1 of 6. One cell's values scatter about the glass's.", "atoms_in_the_cell": {"Hf": 28, "N": 18, "O": 45, "Si": 8}, "structure": {"method": "A learned potential's quench, last relaxed in r²SCAN+rVV10 by our DFT code.", "cubic_cell_side_angstrom": 10.613, "positions_angstrom": {"Hf": [[10.46, 8.64, 8.16], [7.86, 10.03, 5.71], [7.68, 2.33, 4.76], [3.03, 0.52, 4.94], [5.0, 7.06, 0.3], [7.55, 3.76, 1.7], [4.84, 4.6, 3.71], [2.15, 1.55, 9.03], [6.56, 7.11, 8.27], [10.53, 3.95, 7.36], [1.47, 6.83, 6.02], [3.04, 1.73, 1.57], [3.89, 8.79, 8.16], [4.59, 3.9, 9.55], [6.91, 7.03, 2.82], [7.38, 9.62, 10.01], [8.9, 6.71, 6.1], [1.73, 6.21, 9.09], [5.74, 10.1, 2.9], [3.1, 7.97, 3.11], [9.87, 5.12, 3.46], [5.12, 7.98, 5.42], [5.2, 1.27, 7.57], [1.64, 9.04, 10.59], [8.81, 1.3, 8.42], [5.85, 1.4, 0.42], [9.13, 6.96, 0.27], [0.12, 2.33, 4.54]], "N": [[3.97, 2.02, 10.32], [0.28, 7.59, 10.02], [1.95, 7.85, 7.76], [0.81, 9.41, 3.56], [10.28, 8.35, 5.93], [4.94, 8.04, 2.2], [9.41, 3.07, 0.58], [6.57, 0.69, 9.14], [3.15, 7.46, 5.07], [1.86, 5.11, 7.22], [9.11, 3.26, 3.53], [3.35, 2.93, 7.97], [9.06, 0.33, 10.26], [9.53, 0.32, 4.89], [1.79, 1.36, 3.51], [4.76, 1.09, 2.21], [5.58, 8.48, 9.44], [1.96, 10.56, 1.25]], "O": [[5.71, 6.25, 4.42], [6.84, 0.54, 4.26], [8.52, 3.42, 8.21], [1.47, 10.43, 5.96], [4.07, 9.64, 4.1], [0.91, 4.82, 1.4], [10.12, 5.12, 5.57], [6.21, 3.38, 0.23], [3.76, 4.21, 5.35], [7.22, 7.57, 0.8], [10.23, 6.46, 7.66], [8.72, 5.49, 1.67], [4.83, 7.12, 7.23], [5.94, 5.44, 1.94], [6.37, 3.33, 3.39], [1.13, 4.16, 3.76], [1.48, 2.6, 0.15], [0.23, 2.14, 8.39], [3.32, 3.6, 2.38], [1.05, 10.15, 9.03], [9.0, 10.09, 7.61], [6.8, 8.68, 4.14], [3.56, 0.17, 8.37], [1.47, 2.88, 6.05], [7.65, 1.69, 1.63], [9.5, 2.6, 6.11], [9.54, 8.02, 1.95], [8.41, 6.41, 4.13], [3.21, 7.96, 10.1], [0.58, 6.78, 3.78], [6.59, 10.11, 1.1], [1.56, 7.82, 1.71], [5.07, 9.69, 6.66], [3.12, 5.9, 2.81], [5.9, 3.36, 8.05], [5.91, 5.72, 9.59], [7.25, 1.17, 6.66], [3.36, 5.42, 10.09], [6.99, 3.81, 5.82], [7.35, 8.05, 6.52], [7.62, 5.59, 7.39], [4.39, 1.59, 5.75], [10.12, 0.85, 2.15], [8.4, 7.91, 9.14], [0.27, 4.69, 9.51]], "Si": [[0.15, 9.81, 5.16], [0.29, 3.71, 0.22], [2.1, 4.66, 2.56], [0.94, 0.21, 2.56], [7.24, 4.0, 7.39], [2.78, 3.79, 6.58], [0.31, 8.0, 2.76], [9.15, 1.41, 0.94]]}}, "density": {"method": "The volume that VASP's r²SCAN+rVV10 gave after the learned potential's quench.", "known_error": "It was 4% from the measured density (root mean square) in 45 oxide glasses and dense films.", "g_per_cm3": 8.61}, "thermal_conductivity": {"method": "Calculated by the harmonic theory of Allen and Feldman, in r²SCAN+rVV10 without spin, by our plane-wave PAW DFT code. That relaxed the cell's atoms again at its volume, to 0.003 eV/Å, and found its force constants by perturbation theory, at 500 eV and Γ. They were interpolated to 4×4×4 wavevectors, with the long-ranged forces of the Born charges. A mode's diffusivity sums its couplings to the others by the heat flux, and we gave that sum's delta function a Gaussian's standard deviation of 1.3 meV, which is four spacings of the lower half of the modes. The modes have Bose–Einstein statistics, and the structure is frozen at every temperature. Anharmonicity, the long free paths of sound waves, any electrons' heat and a film's interfaces are left out.", "known_error": "It usually reads low, and it failed its check on films. For about 55 bulk oxide glasses at room temperature, it gave a median 0.8 of the measured value, and 0.65 to 1.1 for eight in ten. About a quarter of those were measured as diffusivities, which we multiplied by our own heat capacities. For 19 oxide and nitride films the median was 0.8 too, but that range was 0.5 to 1.6, and it predicted the changes between one laboratory's films no better than assuming none. In–Zn and In–Ga–Zn oxides read 0.45 to 0.75, and no oxide of Hf or Zr could be checked. Other temperatures are nearly unchecked, and the cold values can be much lower still, as Si₃N₄'s was at 100 K.", "at_300_k_w_per_m_k": 0.767, "along_x_y_and_z_at_300_k_w_per_m_k": [0.745, 0.767, 0.788], "by_temperature_w_per_m_k": {"100 K": 0.374, "150 K": 0.513, "200 K": 0.623, "250 K": 0.706, "300 K": 0.767, "400 K": 0.846, "500 K": 0.891, "600 K": 0.919}}, "dielectric_response": {"method": "Perturbation theory in r²SCAN+rVV10 by our DFT code, on a shifted 2×2×2 mesh, with the ions' part from the harmonic modes at Γ. One soft mode can dominate that part in a cell.", "known_error": "These weren't themselves checked against measurements. In 356 oxide cells both constants were a median 2% above those of a method in VASP, whose static constant erred by about 25% against measured oxides. That one was 1.6 to 1.8 times too high for five of nine films with much La or Zr, and only 0.4 to 0.6 of the four highest measured constants, those of Nb₂O₅, SrTa₂O₆, LaLuO₃ and a bismuth borate.", "electronic_dielectric_constant": 4.89, "static_dielectric_constant": 22.0, "mean_born_charges_e": {"Hf": 4.87, "N": -2.99, "O": -2.47, "Si": 3.56}}, "run_times": ["r²SCAN+rVV10 relaxation, perturbation theory with a field and Allen–Feldman sums in our DFT code (99 atoms): 811 s on 16 vCPUs (AMD EPYC)."]}